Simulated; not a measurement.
{"formula": "PdAuF6", "space_group": "P-1", "property": "relaxed structure and formation energy", "method": {"name": "r²SCAN+rVV10", "program": "dft", "known_error": "On layered crystals in our tests, it missed measured formation enthalpies by 0.08 eV per atom and volumes by 1.9% on average; but in 131 F-rich crystals, r²SCAN+rVV10, mostly without a U, made every volume smaller than the measured one, by 6% on average. Its competing phases and elements may have used any of our builds. Put on one zero, their energies agreed within 0.13 meV per atom in nine of ten, but about one magnetic run in fifty ended in another state."}, "notes": ["DFT took every step of the relaxation. No distortion of lower symmetry was looked for, except any that an order of spins or orbitals brings, so the crystal may be unstable against one.", "The values with spin–orbit coupling rest on a further run, with no atom moved and the spins started along c. All the others leave it out.", "The hull is built from a list of measured and predicted phases of these elements, in the same method. Most of those were relaxed by a learned potential and then loosely by DFT, which in a few left the potential's cell as it was.", "In our tests the cohesive energies of 22 transition metals missed by 0.4 eV per atom on average, and a compound carries its elements' errors in proportion.", "A label such as F1 counts that element's sites, in the structure's order.", "The formation energy is relative to fcc Pd (ferromagnetic in r²SCAN+rVV10, unlike the real metal; the moments lower that metal by about 10 meV per Pd atom), fcc Au and F₂ molecules.", "Our list of phases has no other structure of this formula, so none was compared.", "Its gap is called direct or indirect in the zone of the magnetic cell, which is twice as large as the crystal's primitive cell and folds its bands.", "Without a U, the gap in r²SCAN+rVV10 of a compound with moments on an open d shell can be several times too narrow.", "With spin–orbit coupling a gap in r²SCAN+rVV10 is usually too narrow, so it needn't be nearer the real one than the gap without.", "r²SCAN+rVV10 can choose the wrong magnetic order, or give one to a crystal that really has none."], "caution": "Some of these results are doubtful; see the notes after them.", "values": {"formation_energy_eV_per_atom": -1.279, "energy_above_hull_meV_per_atom": 49, "cohesive_energy_eV_per_atom": 2.98, "band_gap_eV": 0.6, "gap_is_direct": false, "least_direct_gap_eV": 0.83, "density_g_per_cm3": 6.59, "volume_Å3_per_atom": 13.15, "magnetic_order": "antiferromagnetic", "kind_of_order_is_decided_in_this_method": true, "net_moment_μB_per_formula_unit": 0.0, "formation_energy_with_spin_orbit_eV_per_atom": -1.285, "band_gap_with_spin_orbit_eV": 0.46, "dimensions_of_bonding": 2, "is_polar": false, "nearest_neighbours_Å": {"Pd–F": 1.91, "Au–F": 2.09}, "neighbours": {"Pd": "6 F (2 at 1.91 and 4 at 1.94 Å) [PdF₆ octahedron, angles 87 to 93°]", "Au": "6 F (2 at 2.09, 2 at 2.13 and 2 at 2.52 Å)", "F1": "1 Pd at 1.94 Å and 1 Au at 2.13 Å (Pd–F–Au 123°)", "F2": "1 Pd at 1.94 Å and 1 Au at 2.09 Å (Pd–F–Au 135°)", "F3": "1 Pd at 1.91 Å and 1 Au at 2.52 Å (Pd–F–Au 137°)"}, "shortest_distances_of_other_pairs_Å": {"Pd–Au": 3.57}, "lowest_mixture_of_other_formulas": [{"formula": "AuF3", "space_group": "P6_122", "share_of_atoms": 0.5, "formation_energy_eV_per_atom": -1.153, "structure_is_from": "the Materials Project"}, {"formula": "PdF3", "space_group": "R-3", "share_of_atoms": 0.5, "formation_energy_eV_per_atom": -1.502, "structure_is_from": "our own calculations"}], "energy_above_that_mixture_meV_per_atom": 49, "lower_form_from_a_second_start": {"space_group": "P-1", "cell": {"a": 4.821, "b": 4.996, "c": 5.397, "alpha": 75.04, "beta": 70.81, "gamma": 60.63}, "sites": [["Pd", "1a", 0, 0, 0], ["Au", "1h", 0.5, 0.5, 0.5], ["F", "2i", 0.0749, 0.7155, 0.7442], ["F", "2i", 0.2639, 0.6037, 0.2302], ["F", "2i", 0.3816, 0.0352, 0.7762]]}}, "structure": {"cell": {"a": 5.068, "b": 4.822, "c": 5.345, "alpha": 72.21, "beta": 70.51, "gamma": 60.14}, "sites": [["Pd", "1a", 0, 0, 0], ["Au", "1h", 0.5, 0.5, 0.5], ["F", "2i", 0.06, 0.7408, 0.7531], ["F", "2i", 0.2462, 0.6061, 0.2179], ["F", "2i", 0.365, 0.0435, 0.7759]], "relaxed_in": "r²SCAN+rVV10", "before_relaxation": {"source": "a calculated one from the Alexandria database", "space_group": "P-1", "cell": {"a": 5.241, "b": 5.247, "c": 5.768, "alpha": 63.7, "beta": 63.26, "gamma": 60.39}, "sites": [["Pd", "1a", 0, 0, 0], ["Au", "1h", 0.5, 0.5, 0.5], ["F", "2i", 0.0949, 0.7605, 0.763], ["F", "2i", 0.2374, 0.6253, 0.2356], ["F", "2i", 0.3769, 0.0972, 0.7615]]}}, "notes_on_the_results": {"notes": ["Through its 6 F, Pd shares corners with 6 Au. Through its 6 F, Au shares corners with 6 Pd.", "The strongest bonds, judged by their lengths, form layers, and the shortest contact between those is Au–F at 2.52 Å.", "Started from a learned potential's guess instead, DFT relaxes the crystal into another form, with space group P-1 and 13.28 Å³ per atom, which is 7 meV per atom lower, and which the energy above the hull doesn't count. That form is antiferromagnetic, with moments of up to 0.58 μB within atomic spheres.", "Neighbours in that form: Pd has 6 F (2 at 1.90, 2 at 2.06 and 2 at 2.09 Å) [PdF₆ octahedron, angles 86 to 94°]. Au has 6 F (2 at 1.95, 2 at 1.97 and 2 at 2.63 Å) [AuF₄ square; 2 more F at 3.11 Å]. F1 has 1 Au at 1.97 Å and 1 Pd at 2.06 Å (Au–F–Pd 124°). F2 has 1 Au at 1.95 Å and 1 Pd at 2.09 Å (Au–F–Pd 138°). F3 has 1 Pd at 1.90 Å and 1 Au at 2.63 Å (Pd–F–Au 134°). The shortest Pd–Au distance is 3.55 Å.", "In that form the strongest bonds, judged by their lengths, form layers, and the shortest contact between those is Au–F at 2.63 Å.", "The other values and the later notes are of the crystal, and not of that form."]}, "run_times": {"relaxation_and_ground_state": ["The learned potential PET-MAD, first guess at the structure, which DFT may not use (8 atoms): 16 s on 4 vCPUs (AMD EPYC).", "r²SCAN+rVV10 single point, 14 runs (8 atoms): from 13 s (120 k-points, light settings) to 25 s (120 k-points, spin-polarised, light settings) on 4 vCPUs (Intel Xeon), summing to 4.8 min.", "r²SCAN+rVV10 single point, 26 runs (spin-polarised): from 6 s (16 atoms, 60 k-points, light settings) to 27 s (8 atoms, 384 k-points) on 16 vCPUs, summing to 5.7 min.", "r²SCAN+rVV10 relaxation, 14 runs: from 9 s (8 atoms, 100 k-points, spin-polarised, 2 steps) to 85 s (8 atoms, 384 k-points, spin-polarised, 14 steps) on 16 vCPUs, summing to 7.1 min.", "r²SCAN+rVV10 single point with band energies, 3 runs (16 atoms, spin-polarised): from 12 s (72 k-points, bands at 14 k-points) to 47 s (192 k-points, bands at 329 k-points) on 16 vCPUs, summing to 77 s.", "r²SCAN+rVV10+SOC single point with band energies, 2 runs (16 atoms, 72 k-points): 46 s (bands at 14 k-points) and 61 s (with a search for the band edges over many further k-points) on 16 vCPUs (Intel Xeon).", "Together these used 4.6 vCPU-hours."]}}